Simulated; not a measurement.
{"formula": "KCr3S5", "space_group": "C2/m", "property": "lattice thermal conductivity", "of": {"temperature_K": 600}, "method": {"name": "the phonons' Boltzmann equation with three-phonon, four-phonon and isotope scattering but none by spins, and wave-like tunnelling between branches, on forces from r²SCAN", "program": "The DFT code, phono3py 4.13 and FourPhonon 1.3, with our own scripts for the force constants", "known_error": "In our test of r²SCAN near 300 K on 44 crystals that are bonded in three dimensions, it lay typically 13% above single crystals' measured values and 50% above polycrystals', and one in ten was off by a factor of 2. None of those was a metal or a magnet, or held hydrogen."}, "notes": ["The crystal is taken as perfectly ordered, and any mixing of its elements on one kind of site, as in a solid solution, would usually lower the conductivity, and greatly if their masses differ widely.", "The conductivity is a mean over directions, for the perfect lattice as it is at 0 K, whether or not that survives to this temperature.", "The force constants were fitted to the forces in 40 randomly displaced supercells, with Born charges found by perturbation theory with PBEsol+U, on the crystal as relaxed in that, with a U of 2.8 eV on Cr.", "The strongest bonds set the cubic forces' share, which says little of a loosely held atom.", "The carriers' medians are weighted by the heat that each mode carries, and that of the free path needn't be the product of the other two. These medians follow whichever modes still carry the heat, so more scattering can raise them.", "The carriers' speed along a direction is only its part that way, and the figures that name no direction are of the mean.", "Branches are counted from the lowest at each wavevector.", "The phonons' mesh has 390 wavevectors, and a listed mode's share of the heat is that of all its equivalent wavevectors together. The modes nearest Γ also stand for the longer waves that the mesh misses, so their shares, and those of the lowest frequencies, depend on the mesh. The four-phonon rates are sampled at random, so the lifetime and share of a mode that is scattered mostly that way can be far off.", "Tunnelling between branches is in the conductivity, and is left out of the shares of the heat and of the medians.", "An element's sites are numbered in the order in which the structure lists them.", "The heat capacity and the diffusivity too are the vibrations' alone.", "Wavevectors q are in the reciprocal axes of the conventional cell.", "The remaining notes are on the crystal's structure and ground state.", "r²SCAN can choose the wrong magnetic order, or give one to a crystal that really has none."], "caution": "The crystal's structure or ground state is in some doubt; see the notes after the results.", "values": {"conductivity_W_per_m_K": 2.8, "conductivity_by_axis_W_per_m_K": {"a": 1.3, "b": 4.9, "c": 2.3}, "principal_conductivities_W_per_m_K": [1.1, 2.3, 4.9], "isotopically_pure_conductivity_W_per_m_K": 2.8, "conductivity_in_100_nm_grains_W_per_m_K": 2.3, "conductivity_by_axis_within_one_100_nm_grain_W_per_m_K": {"a": 1.0, "b": 4.3, "c": 1.7}, "frequency_below_which_heat_is_carried_in_100_nm_grains_cm-1": {"50%": 89, "90%": 196}, "percent_of_heat_by_the_lowest_three_branches_in_100_nm_grains": 45, "lattice_thermal_diffusivity_mm2_per_s": 1.3, "isochoric_heat_capacity_MJ_per_m3_K": 2.09, "heat_carriers": {"median_free_path_nm": 10, "median_speed_km_per_s": 2.7, "median_lifetime_ps": 3.8, "percent_of_heat_capacity_that_carries_half_the_heat": 1.7}, "heat_carriers_along_the_best_direction": {"median_speed_km_per_s": 2.2, "median_lifetime_ps": 2.9, "percent_of_heat_capacity_that_carries_half_the_heat": 2.7}, "heat_carriers_along_the_worst_direction": {"median_speed_km_per_s": 1.6, "median_lifetime_ps": 8.3, "percent_of_heat_capacity_that_carries_half_the_heat": 0.26}, "frequency_below_which_heat_is_carried_cm-1": {"50%": 72, "90%": 182}, "percent_of_heat_by_frequency_cm-1": {"0 to 25": 6, "25 to 50": 26, "50 to 75": 20, "75 to 100": 9, "100 to 125": 9, "125 to 150": 13, "150 to 175": 6, "175 to 200": 5, "200 to 225": 2, "225 to 250": 1, "over 250": 5}, "percent_of_heat_by_branch": {"1": 16, "2": 21, "3": 17, "4": 4, "5": 4, "6": 3, "7 to 54": 35}, "modes_that_carry_the_most_heat": [{"branch": 3, "at": "q = (1/3, 0, −1/5)", "equivalent_wavevectors": 2, "frequency_cm-1": 33, "speed_km_per_s": 5.3, "lifetime_ps": 23, "percent_of_heat": 2.6}, {"branch": 3, "at": "q = (0, 0, 1/5)", "equivalent_wavevectors": 2, "frequency_cm-1": 38, "speed_km_per_s": 5.6, "lifetime_ps": 18, "percent_of_heat": 2.4}, {"branch": 2, "at": "q = (0, 1/13, 1/5)", "equivalent_wavevectors": 4, "frequency_cm-1": 35, "speed_km_per_s": 3.5, "lifetime_ps": 23, "percent_of_heat": 2.3}, {"branch": 3, "at": "q = (1/3, 1/13, −1/5)", "equivalent_wavevectors": 4, "frequency_cm-1": 56, "speed_km_per_s": 5.7, "lifetime_ps": 8.4, "percent_of_heat": 2.2}, {"branch": 2, "at": "q = (1/3, 1/13, −1/5)", "equivalent_wavevectors": 4, "frequency_cm-1": 34, "speed_km_per_s": 3.6, "lifetime_ps": 16, "percent_of_heat": 1.7}, {"branch": 3, "at": "q = (0, 1/13, 0)", "equivalent_wavevectors": 2, "frequency_cm-1": 47, "speed_km_per_s": 6.3, "lifetime_ps": 7.8, "percent_of_heat": 1.6}, {"branch": 2, "at": "q = (1/3, 0, −1/5)", "equivalent_wavevectors": 2, "frequency_cm-1": 21, "speed_km_per_s": 3.3, "lifetime_ps": 36, "percent_of_heat": 1.6}, {"branch": 3, "at": "q = (0, 1/13, 1/5)", "equivalent_wavevectors": 4, "frequency_cm-1": 59, "speed_km_per_s": 5.5, "lifetime_ps": 6.3, "percent_of_heat": 1.5}], "heat_capacity_weighted_anharmonic_linewidth_percent_of_frequency": 2.3, "cubic_forces_at_classical_thermal_displacements_percent_of_harmonic": 23, "four_phonon_percent_of_heat_carrying_phonons_scattering": 21, "tunnelling_percent_of_conductivity": 11}, "structure": {"cell": {"a": 19.297, "b": 3.523, "c": 12.169, "beta": 123.39}, "sites": [["K", "4i", 0.2463, 0, 0.327], ["Cr", "2a", 0, 0, 0], ["Cr", "2c", 0, 0, 0.5], ["Cr", "4i", 0.3368, 0, 0.1119], ["Cr", "4i", 0.4827, 0, 0.7273], ["S", "4i", 0.0737, 0, 0.8909], ["S", "4i", 0.0959, 0, 0.4234], ["S", "4i", 0.2433, 0, 0.8827], ["S", "4i", 0.4176, 0, 0.8455], ["S", "4i", 0.4251, 0, 0.3494]], "relaxed_in": "r²SCAN", "starting_structure": "a calculated one from the Materials Project"}, "ground_state": {"method": "r²SCAN", "program": "dft", "energy_above_hull_meV_per_atom": 0, "magnetic_order": "antiferromagnetic"}, "notes_on_the_results": {"notes": ["The direction of the lowest principal value lies 8° from the normal to b and c.", "The forces are those of the antiferromagnetic state that was calculated, at 0 K. Its spins then have less symmetry than the crystal, so the fit averages the force constants over their domains, and misses the harmonic forces by 1.8%. Heat that the spins carry is left out, and so is their scattering of phonons. That scattering would lower the lattice's part, above all where the spins are disordered. In our test at 300 K, MnF₂, MnO and MnTe, and NiO and Fe₂O₃ with a U, came out at 0.7 to 1.4 times their measured conductivities, but Cr₂O₃ at 3.4 times.", "The conductivity would be 31% higher without four-phonon scattering, and 1% lower in the relaxation-time approximation.", "Our own correction for the longest sound waves, which phono3py's mesh samples poorly, gives 10% of the conductivity.", "The grains' walls are taken to scatter every phonon. The conductivity in grains includes 0.30 W/(m K) of tunnelling, which was calculated again with the walls' scattering added to the modes' widths. The values by axis within one grain include tunnelling.", "Tunnelling isn't calculated again for the mean values without four-phonon scattering and with one isotope of each element, but is held at 0.30 W/(m K).", "By the fitted force constants, the lowest optical mode at Γ is 65 cm⁻¹, with 46% of its kinetic energy on S (15% on S4 and 13% on S2), 35% on Cr (11% on Cr1 and 11% on Cr3) and 19% on K; and the lowest mode of the waves that double the cell, at the zone-boundary point q = (1, 0, 0), is 26 cm⁻¹, moving the atoms mostly along c, with 50% of its kinetic energy on S (17% on S2 and 15% on S4) and 44% on Cr (19% on Cr4 and 12% on Cr2). Under 40 cm⁻¹ the fit can be off by tens of cm⁻¹, and can hide a weak instability. A mode can be low because its atoms are heavy, so these shares needn't show which atom is held most loosely.", "A separate calculation of its harmonic spectrum, by frozen waves, found no imaginary mode at its own wavevectors.", "The remaining notes are on the crystal's structure and ground state.", "In its magnetic order, a distortion shifts atoms by up to 0.04 Å, which is averaged out in the structure that is given.", "Without a U, the gap in r²SCAN of a compound with moments on an open d shell can be several times too narrow."]}, "run_times": {"this_property": ["Drawing of randomly displaced supercells: 3 s on 4 vCPUs (AMD EPYC).", "r²SCAN single point, 44 runs (spin-polarised): from 41 s (108 atoms, 4 k-points) to 5.5 min (180 atoms, 12 k-points) on 16 vCPUs (AMD EPYC), summing to 65 min.", "PBEsol+U single point, 2 runs (36 atoms, spin-polarised): 18 s (20 k-points) and 31 s (90 k-points) on 16 vCPUs (AMD EPYC).", "PBEsol+U relaxation (36 atoms, 20 k-points, spin-polarised, 5 steps): 24 s on 16 vCPUs (AMD EPYC).", "PBEsol+U single point with band energies, 4 runs (36 atoms, 90 k-points, spin-polarised): from 43 s (bands at 15 k-points) to 76 s (bands at 51 k-points) on 16 vCPUs (AMD EPYC), summing to 3.5 min.", "PBEsol+U DFPT permittivity and Born charges with their ground state (36 atoms, 45 k-points, further k-points of its own for the field's response, spin-polarised): 3.6 min on 16 vCPUs (AMD EPYC).", "phono3py and FourPhonon, phonon Boltzmann transport with three-phonon scattering and randomly sampled four-phonon processes, after a fit of force constants to given forces (18 atoms, 390 three-phonon q-points): 8.7 min on 16 vCPUs (AMD EPYC).", "Together these used 22 vCPU-hours."]}}